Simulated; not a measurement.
{"formula": "Ho3SbO3", "space_group": "C2/m", "property": "effective masses", "method": {"name": "r²SCAN without spin–orbit coupling or phonons, as the bare bands' conductivity masses, averaged over each edge's carriers at 300 K", "program": "Our DFT code and BoltzTraP2 26.3.1", "known_error": "We have no test with 4f electrons in the core, and in our tests against HSE06 with spin–orbit coupling, r²SCAN's mean masses were 8% off for the electrons of 12 semiconductors and 13% off for the holes of nine, which were mostly too light."}, "notes": ["A carrier's mass is the harmonic mean over directions.", "The distance to the next band is the least at one k-point, among the states within 0.1 eV of the edge.", "Spin–orbit coupling on its heavy atoms can change the masses markedly.", "Real 4f levels, which are left out, can lie within the gap, and then take the place of a band edge.", "Coordinates of k are in the reciprocal axes of the conventional cell.", "The remaining notes are on the crystal's structure and ground state.", "Ho is calculated as trivalent, with its 4f electrons held in the core, so their moment and levels are left out. Its PAW file is pslibrary's, regenerated with an added f projector that was set by agreement with VASP.", "The ground state's values with spin–orbit coupling are our DFT code's without it, plus the changes that VASP finds in r²SCAN, since our DFT code can't add it with our PAW files that hold 4f electrons in the core."], "caution": "Some of these results are doubtful; see the notes after them.", "structure": {"cell": {"a": 12.964, "b": 3.83, "c": 11.606, "beta": 118.51}, "sites": [["Ho", "4i", 0.1205, 0, 0.4414], ["Ho", "4i", 0.129, 0, 0.9005], ["Ho", "4i", 0.344, 0, 0.7934], ["Sb", "4i", 0.3806, 0, 0.3189], ["O", "4i", 0.0629, 0, 0.1938], ["O", "4i", 0.3106, 0, 0.5911], ["O", "4i", 0.3374, 0, 0.9862]], "relaxed_in": "r²SCAN", "starting_structure": "a measured one from the Crystallography Open Database"}, "values": {"electron_mass_mₑ": 2.9, "electron_masses_by_direction_mₑ": {"along [101]": 1.7, "along b": 2.8, "at 6° from [10−1]": 12}, "electron_density_of_states_mass_mₑ": 8.2, "effective_density_of_conduction_states_at_300_K_per_cm3": 5.9e+20, "conduction_bottom_at": "near k = (0.47, 0.42, −0.47)", "distance_to_the_next_conduction_band_eV": 0.29, "hole_mass_mₑ": 0.32, "hole_masses_by_direction_mₑ": {"along b": 0.11, "at 11° from [101]": 2.1, "at 3° from [10−1]": 7.0}, "hole_density_of_states_mass_mₑ": 1.3, "effective_density_of_valence_states_at_300_K_per_cm3": 3.8e+19, "valence_top_at": "zone-boundary point k = (0, 0, 0.5)", "distance_to_the_next_valence_band_eV": 0.07}, "ground_state": {"method": "r²SCAN", "program": "our DFT code", "energy_above_hull_meV_per_atom": 37, "magnetic_order_without_4f_moments": "none"}, "notes_on_the_results": {"notes": ["HSE06 puts the conduction bottom at zone-boundary point k = (0.5, 0.5, −0.5), so the electrons' masses may differ from these.", "The remaining notes are on the crystal's structure and ground state.", "At its size, the gap in r²SCAN is typically 20 to 40% too narrow, by our tests, and can be under half the real one."]}, "run_times": {"this_property": ["Our DFT code, r²SCAN single point with band energies, 6 runs (14 atoms, 108 k-points): from 11 s (bands at 64 k-points) to 23 s (bands at 280 k-points) on 16 vCPUs (AMD EPYC), summing to 1.8 min.", "Our DFT code, r²SCAN single point with band energies (14 atoms, 108 k-points, bands at 2 k-points): 19 s on 4 vCPUs (AMD EPYC).", "BoltzTraP2, band interpolation and Boltzmann transport (14 atoms, 4 bands, 615 irreducible k-points): 26 s on 4 vCPUs (Intel Xeon).", "Together these used 31 vCPU-minutes."]}}